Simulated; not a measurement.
{"material": "amorphous SiO₂/largely crystalline HfO₂ with an oxide layer of 75% In and 25% Ti", "family": "dipole layers between amorphous silica and largely crystalline hafnia", "design": {"dopant": "In", "codopant": "Ti", "share": 25}, "added_cations_1e14_per_cm2": {"In": 5.44, "Ti": 1.81}, "method": "Learned potentials made this structure. NEP89 quenched the two films, and PET-MAD relaxed them, and then, with every mass set to 25 u, melted the middle of the stack at 5000 K, held it at 3200 K for 4.5 ps, cooled it to 1400 K in 9 ps and then to 100 K, and relaxed it. r²SCAN at 500 eV (PAW, Γ point, dipole correction) then relaxed it for up to 12 steps, towards 0.12 eV/Å. Atoms tagged 0 stayed where the potentials put them, and those tagged 2 moved as one body. The undoped stacks' and crystalline oxides' values were calculated beforehand in the DFT code, with the same PAW files. A threshold shift is the vacuum step of a blank, which is the same stack with a layer of HfO₂, less this stack's.", "check_against_measurements": "This method missed its check: for six elements, differences between mean shifts were 0.32 V off, where 0.25 was allowed and predicting no change gives 0.44. That supports a large change's direction, and not its size. The other quantities are unchecked. No measured shift was compared for In. Measured with Ti alone, in other stacks: about +0.25 V for 1 nm of its oxide (Maeng et al., Applied Physics Letters 96, 082905, 2010).", "limits": "There is no silicon channel, gate metal or fixed charge, and the layer was put at the interface by hand. The potentials have no explicit long-range electrostatics. PET-MAD's energies favour large dipoles more than r²SCAN's do, so it probably exaggerates differences between layers. The slab's free faces can set its gap. The melt's height is fixed by an assumed volume for each oxide, which the added thickness mostly repeats.", "note": "This is one small glass. Its step scatters from glass to glass by 0.6 to 1.2 V, depending on the layer, so only the mean of many is a prediction. A state's shares are as the DFT code divides it among the atoms, and another division would give other shares.", "zero_of_the_shifts": "The blank only adds HfO₂ to HfO₂, which should shift nothing, yet its vacuum step lies 0.26 ± 0.05 V from that of the stack with no layer, for an unknown cause. So the zero of these shifts is unsure by about that much, and those from the blank were mostly more negative than the measured ones. This layer's mean shift is negative from the blank and positive from the stack with no layer, so the calculation doesn't show which way it moves a threshold.", "threshold_shift_of_all_cells_V": {"mean": -0.043, "standard_error": 0.065, "cells": 127, "mean_from_the_stack_with_no_layer": 0.22}, "r2SCAN": {"vacuum_step_hafnia_less_silica_eV": -1.209, "slab_gap_eV": 2.841, "highest_filled_state_shares": {"O": 0.94, "Si": 0.0, "Hf": 0.05, "In": 0.01, "Ti": 0.0}, "lowest_empty_state_shares": {"O": 0.5, "Si": 0.04, "Hf": 0.03, "In": 0.38, "Ti": 0.04}, "threshold_shift_V": -0.142, "largest_force_left_eV_per_angstrom": 0.069, "dopants": {"In": {"effective_coordination_number": 5.02, "oxygen_bond_angstrom": 2.148, "share_of_its_oxygens_on_Si": 0.61, "share_of_its_oxygens_on_Hf": 0.48}, "Ti": {"effective_coordination_number": 4.39, "oxygen_bond_angstrom": 1.882, "share_of_its_oxygens_on_Si": 0.22, "share_of_its_oxygens_on_Hf": 0.67}}, "Si_O_Si_bridges": 38, "oxygens_on_one_Si": 20, "O_O_bonds": 0}, "structure_from_the_learned_potentials": {"cell_angstrom": [10.5, 10.5, 29.0], "elements": "O O O O Si O O Si O Si O Si O O O O O Si Si O O Si Si Si O Si O O O Si O O O Si Si O O O Si O Si O O Si O Si O O Si O O O O O Si O O O O O O Si O Si Si O O O Si O O Si O O Hf O O O O O Hf O Hf Hf O O O Hf Hf O Hf Hf O O Hf Hf O O O O O O O O O Hf O O Hf Hf O O O O O O O Hf O O O Hf Hf Hf O Hf Hf O O O Hf O O O Hf O O O Hf O Hf O Hf O O O O In In O O In O O In O In O Ti In Ti O O O O", "tags": "111010101100111010101010011111110101000001110000000000011001110011110001112212122212112122222111111122121221212212112121112111222212211221112122111111111111111111111", "positions_angstrom": [[2.199, 2.737, 14.014], [7.816, 8.182, 9.921], [0.963, 0.218, 19.29], [5.884, 2.443, 5.636], [10.048, 0.461, 10.292], [0.564, 1.267, 5.551], [6.881, 0.477, 11.955], [8.22, 1.629, 8.436], [9.054, 5.95, 9.298], [2.409, 4.229, 10.361], [4.979, 0.571, 7.402], [3.121, 4.092, 7.819], [10.096, 3.07, 15.99], [0.117, 9.595, 9.569], [7.525, 2.908, 16.922], [8.508, 2.124, 5.397], [2.675, 8.443, 14.899], [9.2, 8.319, 6.013], [1.25, 8.483, 9.123], [8.0, 7.351, 5.407], [5.394, 0.978, 9.925], [5.835, 0.018, 8.655], [3.695, 6.461, 11.747], [1.862, 1.843, 8.913], [3.276, 1.653, 5.767], [4.184, 7.959, 9.163], [8.756, 1.492, 9.956], [3.138, 5.007, 9.134], [10.167, 8.142, 13.241], [9.382, 6.732, 13.143], [0.801, 4.533, 10.28], [0.82, 7.114, 9.865], [7.012, 6.582, 7.684], [10.353, 5.887, 10.274], [3.934, 6.487, 6.306], [2.811, 8.782, 9.522], [9.583, 1.3, 7.633], [5.411, 6.386, 5.612], [4.66, 1.943, 6.586], [0.157, 7.94, 5.364], [6.974, 6.236, 6.083], [9.612, 0.036, 11.809], [2.798, 2.643, 10.114], [10.469, 1.552, 16.54], [1.915, 0.639, 7.822], [9.534, 1.0, 6.03], [1.792, 3.168, 7.951], [2.84, 7.321, 5.447], [8.152, 7.243, 8.645], [7.395, 0.229, 8.248], [2.162, 9.77, 5.561], [4.149, 7.168, 7.748], [7.429, 4.682, 5.765], [3.195, 5.057, 6.531], [1.643, 8.293, 5.944], [8.047, 9.825, 13.945], [4.486, 6.928, 10.398], [9.048, 9.944, 5.762], [7.467, 2.858, 7.678], [4.656, 6.676, 13.064], [4.655, 9.697, 11.712], [6.929, 9.358, 15.025], [4.41, 3.12, 7.675], [1.981, 0.748, 6.176], [5.318, 0.64, 11.52], [0.757, 1.472, 10.02], [5.405, 9.01, 8.961], [4.432, 1.675, 12.493], [7.337, 3.072, 6.07], [9.196, 7.953, 7.616], [1.437, 8.235, 7.541], [3.287, 1.532, 13.671], [5.826, 8.885, 18.112], [2.69, 7.81, 17.959], [2.323, 0.377, 23.208], [0.571, 6.776, 23.632], [7.024, 2.325, 14.527], [2.327, 9.624, 21.624], [9.231, 3.138, 13.536], [5.824, 9.631, 21.62], [9.322, 0.379, 23.206], [5.824, 7.104, 21.821], [9.474, 9.879, 19.415], [5.823, 0.381, 23.204], [2.198, 3.748, 17.954], [6.236, 5.766, 18.544], [5.823, 1.854, 21.814], [5.886, 1.863, 16.175], [7.575, 8.218, 22.104], [7.574, 4.336, 23.577], [5.823, 5.631, 23.209], [0.575, 2.964, 22.106], [4.075, 4.335, 23.581], [4.676, 3.452, 17.066], [3.78, 8.793, 13.222], [2.185, 1.845, 19.044], [7.093, 4.996, 15.124], [1.611, 1.619, 16.941], [3.827, 2.97, 19.936], [0.587, 5.967, 19.568], [0.574, 4.334, 23.577], [9.324, 7.099, 21.811], [7.398, 7.941, 15.713], [7.577, 6.778, 23.631], [7.919, 8.229, 20.06], [7.574, 2.968, 22.103], [2.324, 7.097, 21.818], [2.065, 5.0, 15.444], [4.072, 8.216, 22.108], [9.315, 6.858, 19.366], [7.574, 9.586, 23.579], [0.572, 9.583, 23.575], [5.921, 1.445, 18.261], [2.324, 1.847, 21.816], [4.485, 6.685, 16.295], [4.176, 8.401, 20.015], [4.072, 6.777, 23.636], [5.407, 4.082, 19.062], [9.325, 1.85, 21.816], [5.552, 8.836, 14.301], [3.885, 5.554, 19.288], [2.405, 6.97, 16.147], [4.073, 2.967, 22.106], [5.609, 10.163, 19.485], [4.082, 1.724, 15.145], [2.303, 9.136, 19.479], [2.323, 5.627, 23.209], [5.823, 4.382, 21.622], [4.073, 1.527, 23.632], [4.075, 9.585, 23.581], [2.863, 3.261, 16.168], [7.573, 1.528, 23.63], [9.321, 9.627, 21.621], [0.544, 7.713, 15.948], [4.858, 7.148, 18.282], [9.325, 4.376, 21.62], [0.574, 1.525, 23.635], [0.9, 3.009, 20.011], [2.047, 4.795, 19.665], [0.433, 8.402, 20.048], [9.323, 5.63, 23.203], [3.584, 0.273, 19.157], [0.575, 8.213, 22.103], [2.326, 4.376, 21.625], [3.07, 4.943, 11.677], [8.922, 5.78, 17.82], [7.678, 0.374, 19.612], [7.972, 8.959, 11.856], [6.0, 6.647, 14.65], [10.325, 0.5, 15.311], [2.612, 7.603, 12.129], [0.493, 4.043, 14.221], [9.491, 1.188, 17.851], [9.428, 8.494, 18.032], [0.735, 9.331, 14.535], [6.597, 0.047, 16.035], [8.421, 1.265, 13.174], [9.653, 5.727, 14.45], [7.742, 1.95, 18.576], [9.156, 7.076, 16.32], [8.166, 3.632, 15.213], [7.303, 3.212, 19.769], [9.925, 5.92, 11.848], [2.585, 0.072, 13.531], [7.796, 7.119, 12.965]]}, "structure_after_r2SCAN": {"cell_angstrom": [10.5, 10.5, 29.0], "elements": "O O O O Si O O Si O Si O Si O O O O O Si Si O O Si Si Si O Si O O O Si O O O Si Si O O O Si O Si O O Si O Si O O Si O O O O O Si O O O O O O Si O Si Si O O O Si O O Si O O Hf O O O O O Hf O Hf Hf O O O Hf Hf O Hf Hf O O Hf Hf O O O O O O O O O Hf O O Hf Hf O O O O O O O Hf O O O Hf Hf Hf O Hf Hf O O O Hf O O O Hf O O O Hf O Hf O Hf O O O O In In O O In O O In O In O Ti In Ti O O O O", "tags": "111010101100111010101010011111110101000001110000000000011001110011110001112212122212112122222111111122121221212212112121112111222212211221112122111111111111111111111", "positions_angstrom": [[2.279, 2.577, 13.9], [7.829, 8.148, 9.935], [1.134, -0.15, 19.102], [5.884, 2.443, 5.636], [10.062, 0.441, 10.258], [0.564, 1.267, 5.551], [6.954, 0.358, 11.952], [8.22, 1.629, 8.436], [9.06, 5.922, 9.218], [2.412, 4.179, 10.329], [4.979, 0.571, 7.402], [3.121, 4.092, 7.819], [10.219, 2.856, 15.897], [0.121, 9.58, 9.525], [7.618, 2.658, 16.85], [8.508, 2.124, 5.397], [2.87, 8.421, 14.884], [9.2, 8.319, 6.013], [1.252, 8.46, 9.12], [8.0, 7.351, 5.407], [5.451, 0.973, 9.926], [5.835, 0.018, 8.655], [3.699, 6.371, 11.717], [1.862, 1.843, 8.913], [3.276, 1.653, 5.767], [4.185, 7.95, 9.165], [8.765, 1.474, 9.952], [3.167, 4.984, 9.14], [10.156, 8.016, 13.02], [9.423, 6.564, 13.017], [0.816, 4.473, 10.158], [0.818, 7.081, 9.847], [7.012, 6.582, 7.684], [10.364, 5.817, 10.173], [3.934, 6.487, 6.306], [2.806, 8.759, 9.537], [9.583, 1.3, 7.633], [5.411, 6.386, 5.612], [4.66, 1.943, 6.586], [0.157, 7.94, 5.364], [6.974, 6.236, 6.083], [9.695, -0.017, 11.774], [2.823, 2.6, 10.096], [10.599, 1.316, 16.367], [1.915, 0.639, 7.822], [9.534, 1.0, 6.03], [1.792, 3.168, 7.951], [2.84, 7.321, 5.447], [8.152, 7.243, 8.645], [7.395, 0.229, 8.248], [2.162, 9.77, 5.561], [4.149, 7.168, 7.748], [7.429, 4.682, 5.765], [3.195, 5.057, 6.531], [1.643, 8.293, 5.944], [8.168, 9.664, 13.897], [4.472, 6.889, 10.376], [9.048, 9.944, 5.762], [7.467, 2.858, 7.678], [4.706, 6.527, 12.995], [4.724, 9.613, 11.654], [7.056, 9.152, 14.958], [4.41, 3.12, 7.675], [1.981, 0.748, 6.176], [5.407, 0.553, 11.497], [0.761, 1.465, 10.013], [5.401, 9.007, 8.954], [4.5, 1.586, 12.424], [7.337, 3.072, 6.07], [9.196, 7.953, 7.616], [1.437, 8.235, 7.541], [3.343, 1.367, 13.56], [5.98, 8.527, 17.938], [2.807, 7.405, 17.819], [2.511, -0.051, 23.016], [0.759, 6.348, 23.44], [7.094, 2.152, 14.46], [2.515, 9.196, 21.432], [9.294, 3.019, 13.488], [6.012, 9.203, 21.429], [9.51, -0.05, 23.014], [6.012, 6.676, 21.629], [9.657, 9.524, 19.252], [6.011, -0.047, 23.013], [2.331, 3.434, 17.791], [6.424, 5.392, 18.33], [6.011, 1.426, 21.623], [5.966, 1.632, 16.072], [7.762, 7.79, 21.912], [7.762, 3.907, 23.386], [6.011, 5.202, 23.017], [0.763, 2.535, 21.914], [4.263, 3.907, 23.389], [4.795, 3.192, 16.923], [3.912, 8.677, 13.175], [2.355, 1.482, 18.838], [7.239, 4.817, 15.066], [1.731, 1.332, 16.756], [3.996, 2.602, 19.741], [0.738, 5.544, 19.521], [0.762, 3.905, 23.386], [9.512, 6.671, 21.62], [7.538, 7.732, 15.607], [7.765, 6.35, 23.439], [8.111, 7.81, 19.866], [7.762, 2.54, 21.912], [2.512, 6.668, 21.626], [2.17, 4.817, 15.324], [4.26, 7.788, 21.916], [9.53, 6.494, 19.17], [7.762, 9.158, 23.387], [0.76, 9.155, 23.383], [6.048, 1.167, 18.163], [2.512, 1.418, 21.625], [4.626, 6.431, 16.099], [4.35, 8.016, 19.824], [4.259, 6.348, 23.444], [5.612, 3.728, 18.948], [9.513, 1.421, 21.625], [5.705, 8.653, 14.182], [4.095, 5.199, 19.167], [2.561, 6.798, 15.949], [4.261, 2.539, 21.914], [5.769, 9.799, 19.304], [4.152, 1.48, 15.027], [2.478, 8.777, 19.311], [2.511, 5.199, 23.018], [6.011, 3.954, 21.431], [4.261, 1.098, 23.44], [4.263, 9.157, 23.389], [2.982, 3.056, 16.01], [7.76, 1.1, 23.438], [9.509, 9.199, 21.429], [0.699, 7.548, 15.668], [5.033, 6.77, 18.099], [9.512, 3.948, 21.428], [0.761, 1.097, 23.444], [1.097, 2.615, 19.834], [2.245, 4.434, 19.507], [0.615, 8.013, 19.848], [9.511, 5.201, 23.012], [3.749, -0.103, 18.962], [0.762, 7.785, 21.911], [2.514, 3.947, 21.433], [3.028, 4.875, 11.665], [9.194, 5.471, 17.569], [7.834, -0.017, 19.414], [8.101, 8.849, 11.862], [6.175, 6.453, 14.465], [10.417, 0.338, 15.079], [2.638, 7.511, 12.164], [0.577, 3.89, 14.136], [9.642, 0.885, 17.666], [9.637, 8.185, 17.849], [0.86, 9.169, 14.293], [6.697, -0.176, 15.971], [8.523, 1.125, 13.164], [9.779, 5.606, 14.314], [7.901, 1.59, 18.424], [9.326, 6.868, 16.138], [8.264, 3.431, 15.186], [7.52, 2.831, 19.646], [9.918, 5.742, 11.729], [2.628, -0.075, 13.356], [7.826, 6.925, 12.895]]}, "run_times": ["melt and quench of 2 cells with the learned potential PET-MAD, 64 runs (165 atoms): 2,012 to 5,506 s each on 4 vCPUs (AMD EPYC, Intel Xeon).", "r²SCAN relaxation, 127 runs (165 atoms): 102 to 1,129 s each on 16 vCPUs (AMD EPYC, Intel Xeon).", "HSE06 single point, 4 runs (165 atoms): 474 to 1,427 s each on 16 vCPUs (AMD EPYC, Intel Xeon)."]}